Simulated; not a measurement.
{"formula": "CaBiCuSe3", "space_group": "P2_1/m", "property": "infrared spectrum", "method": {"name": "r²SCAN+rVV10, from the harmonic vibrations at Γ and the Born charges, with the response to a field in r²SCAN", "program": "dft", "known_error": "In our tests of r²SCAN on 200 measured infrared and Raman lines of 41 crystals, half of the frequencies were within 1.6% and nine in ten within 7%, soft ones worst, but no intensity was compared with a measurement."}, "notes": ["By symmetry, the optical modes are 12Ag + 6Bg, seen in Raman spectra alone; and 5Au + 10Bu, seen in infrared spectra alone.", "Only a few kinds of bond are examined in naming a mode's motion, so it may also stretch others.", "The lines are at their harmonic, transverse frequencies. Stability away from Γ wasn't calculated. Intensities are areas, averaged over directions and for a mole of the formula as it's written. A relative one has the largest as 100, and is null where symmetry forbids the line. Brackets give the direction of the field that is absorbed. Only the main shares of the kinetic energy are given.", "The remaining notes are on the crystal's structure and ground state.", "The ground state's two gaps alone don't show whether spin–orbit coupling has inverted the bands.", "r²SCAN+rVV10 puts Cu's and Ag's filled d levels too high, so such a compound's gap is typically 0.6 to 1.1 eV too narrow, and can close.", "With spin–orbit coupling a gap in r²SCAN+rVV10 is usually too narrow, unless the bands are inverted, so it needn't be nearer the real one than the gap without."], "caution": "Some of these results are doubtful; see the notes after them.", "values": {"infrared_active_lines": 15, "strongest_line_cm-1": 153, "its_intensity_km_per_mol": 450, "total_intensity_km_per_mol": 2202, "highest_polar_longitudinal_frequency_cm-1": 214, "lines": [{"frequency_cm-1": 40, "symmetry": "Ag", "relative_intensity": null, "raman_active": true, "kinetic_energy": "Bi 67%, Se 23%"}, {"frequency_cm-1": 43, "symmetry": "Bu (⊥ b)", "relative_intensity": 1, "raman_active": false, "kinetic_energy": "Se 46%, Cu 37%"}, {"frequency_cm-1": 43, "symmetry": "Bg", "relative_intensity": null, "raman_active": true, "kinetic_energy": "Bi 82%"}, {"frequency_cm-1": 47, "symmetry": "Au (∥ b)", "relative_intensity": 1, "raman_active": false, "kinetic_energy": "Cu 47%, Se 27%, Bi 25%"}, {"frequency_cm-1": 61, "symmetry": "Ag", "relative_intensity": null, "raman_active": true, "kinetic_energy": "Bi 54%, Se 29%"}, {"frequency_cm-1": 72, "symmetry": "Bu (⊥ b)", "relative_intensity": 2, "raman_active": false, "kinetic_energy": "Cu 58%, Bi 26%"}, {"frequency_cm-1": 75, "symmetry": "Au (∥ b)", "relative_intensity": 75, "raman_active": false, "kinetic_energy": "Se 45%, Bi 35%"}, {"frequency_cm-1": 75, "symmetry": "Bg", "relative_intensity": null, "raman_active": true, "kinetic_energy": "Se 61%, Cu 19%"}, {"frequency_cm-1": 88, "symmetry": "Ag", "relative_intensity": null, "raman_active": true, "kinetic_energy": "Cu 71%"}, {"frequency_cm-1": 91, "symmetry": "Bu (⊥ b)", "relative_intensity": 90, "raman_active": false, "kinetic_energy": "Se 50%, Bi 28%, Cu 20%", "motion": "stretches Cu–Se"}, {"frequency_cm-1": 98, "symmetry": "Bg", "relative_intensity": null, "raman_active": true, "kinetic_energy": "Se 77%"}, {"frequency_cm-1": 99, "symmetry": "Au (∥ b)", "relative_intensity": 2, "raman_active": false, "kinetic_energy": "Se 69%, Cu 28%", "motion": "stretches Cu–Se"}, {"frequency_cm-1": 102, "symmetry": "Ag", "relative_intensity": null, "raman_active": true, "kinetic_energy": "Se 74%"}, {"frequency_cm-1": 107, "symmetry": "Ag", "relative_intensity": null, "raman_active": true, "kinetic_energy": "Se 66%, Cu 19%"}, {"frequency_cm-1": 119, "symmetry": "Ag", "relative_intensity": null, "raman_active": true, "kinetic_energy": "Cu 50%, Se 39%", "motion": "stretches Cu–Se"}, {"frequency_cm-1": 121, "symmetry": "Bu (⊥ b)", "relative_intensity": 42, "raman_active": false, "kinetic_energy": "Se 67%, Ca 23%"}, {"frequency_cm-1": 122, "symmetry": "Bu (⊥ b)", "relative_intensity": 65, "raman_active": false, "kinetic_energy": "Se 46%, Ca 45%"}, {"frequency_cm-1": 135, "symmetry": "Au (∥ b)", "relative_intensity": 0, "raman_active": false, "kinetic_energy": "Se 99%"}, {"frequency_cm-1": 137, "symmetry": "Bg", "relative_intensity": null, "raman_active": true, "kinetic_energy": "Se 91%"}, {"frequency_cm-1": 142, "symmetry": "Ag", "relative_intensity": null, "raman_active": true, "kinetic_energy": "Se 71%, Bi 17%"}, {"frequency_cm-1": 142, "symmetry": "Bu (⊥ b)", "relative_intensity": 65, "raman_active": false, "kinetic_energy": "Se 59%, Ca 28%"}, {"frequency_cm-1": 144, "symmetry": "Bg", "relative_intensity": null, "raman_active": true, "kinetic_energy": "Ca 44%, Cu 35%, Se 21%"}, {"frequency_cm-1": 149, "symmetry": "Ag", "relative_intensity": null, "raman_active": true, "kinetic_energy": "Se 66%, Ca 29%"}, {"frequency_cm-1": 153, "symmetry": "Au (∥ b)", "relative_intensity": 100, "raman_active": false, "kinetic_energy": "Ca 83%, Se 17%"}, {"frequency_cm-1": 161, "symmetry": "Ag", "relative_intensity": null, "raman_active": true, "kinetic_energy": "Se 42%, Ca 36%, Bi 19%"}, {"frequency_cm-1": 161, "symmetry": "Bu (⊥ b)", "relative_intensity": 13, "raman_active": false, "kinetic_energy": "Se 68%, Cu 15%"}, {"frequency_cm-1": 166, "symmetry": "Bg", "relative_intensity": null, "raman_active": true, "kinetic_energy": "Se 34%, Ca 33%, Cu 33%", "motion": "stretches Cu–Se"}, {"frequency_cm-1": 168, "symmetry": "Ag", "relative_intensity": null, "raman_active": true, "kinetic_energy": "Ca 59%, Se 29%"}, {"frequency_cm-1": 169, "symmetry": "Bu (⊥ b)", "relative_intensity": 16, "raman_active": false, "kinetic_energy": "Se 63%, Ca 24%"}, {"frequency_cm-1": 171, "symmetry": "Bu (⊥ b)", "relative_intensity": 2, "raman_active": false, "kinetic_energy": "Se 60%, Ca 22%"}, {"frequency_cm-1": 172, "symmetry": "Ag", "relative_intensity": null, "raman_active": true, "kinetic_energy": "Se 80%", "motion": "stretches Cu–Se"}, {"frequency_cm-1": 179, "symmetry": "Bu (⊥ b)", "relative_intensity": 16, "raman_active": false, "kinetic_energy": "Se 41%, Cu 34%, Ca 22%", "motion": "stretches Cu–Se"}, {"frequency_cm-1": 184, "symmetry": "Ag", "relative_intensity": null, "raman_active": true, "kinetic_energy": "Se 71%"}]}, "structure": {"cell": {"a": 8.472, "b": 4.018, "c": 8.852, "beta": 101.45}, "sites": [["Ca", "2e", 0.1722, 0.25, 0.2413], ["Bi", "2e", 0.6664, 0.25, 0.1666], ["Cu", "2e", 0.0737, 0.25, 0.5738], ["Se", "2e", 0.0946, 0.25, 0.8675], ["Se", "2e", 0.585, 0.25, 0.8296], ["Se", "2e", 0.7773, 0.25, 0.4981]], "relaxed_in": "r²SCAN+rVV10", "starting_structure": "a calculated one from the Alexandria database"}, "ground_state": {"method": "r²SCAN+rVV10", "program": "dft", "energy_above_hull_meV_per_atom": 60, "magnetic_order": "none"}, "notes_on_the_results": {"notes": ["The second strongest line, at 91 cm⁻¹, is 90% as strong as the strongest, so a small error could make them change places.", "The Born charges, as means over directions and each element's atoms, are 3.17 for Ca, 4.95 for Bi, 0.69 for Cu and −2.93 for Se. A line's dipole needn't follow from the mean Born charges, since their principal values run from 2.64 to 3.92 for Ca, from 2.70 to 6.22 for Bi, from 0.37 to 0.94 for Cu and from −3.90 to −1.27 for Se.", "Spin–orbit coupling more than halves the gap in r²SCAN+rVV10, so these values, which leave it out, may be far off."]}, "run_times": {"this_property": ["r²SCAN+rVV10 finite-difference Γ-point phonons with their ground state (12 atoms, 72 k-points): 3.5 min on 16 vCPUs (Intel Xeon).", "r²SCAN DFPT permittivity and Born charges with their ground state (12 atoms, 72 k-points, further k-points of its own for the field's response): 2.4 min on 16 vCPUs (Intel Xeon).", "Together these used 94 vCPU-minutes."]}}